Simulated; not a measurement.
{"what": "One Ar atom of 25 eV hits bare TiN(100), after 2.8 exchanges per nm² of N for 3 Cl, along the normal, as an ion from a plasma would", "aimed_at": "point 1 of an evenly scattered sequence", "series": "Other records change one of the energy, the projectile, the angle, the aim and the surface.", "method": "Born–Oppenheimer dynamics on r²SCAN forces from plane-wave PAW DFT in VASP, at a cutoff of 400 eV, with the PAW files Ti_sv_GW, N_GW_new, Cl_h and Ar_GW, one k-point off Γ, Gaussian smearing of 0.2 eV and no dipole correction. Our script moved the atoms by velocity Verlet, with a varying time step. The slab was relaxed in r²SCAN, to forces of 0.04 eV/Å, and starts at rest, with no thermal or zero-point motion. The Ar arrives as a neutral atom with 25 eV far from the surface, and stands for an ion that has been neutralised on its way in. The atoms at the slab's back are on weak springs, with friction and a mass of at least 16 daltons, so that they take up the shock as a deep solid would. Atoms over 4.8 Å to the side of the first contact have a weaker friction, which takes up what would have spread sideways, unless the projectile has touched them or they're off their sites. Spin-polarised states are tried as atoms come loose, but only for H and for those with two or more unpaired electrons when free, and not always for fast ones, which can be taken out from 1 Å beyond a bond's length. If a trial's state is lower, and the atom or group that gains the moment is loose, that gets the difference back as motion, having been pulled back by too high a state. Otherwise the difference is lost. Whatever comes clear of the slab is taken out of the cell, and its energy is corrected for the rest of its way by calculating it and the slab apart. The run ends 60 fs after the last atom had 1 eV or was on its way out, or at a limit of time or steps. It goes on for up to 510 fs after the hardest collision while a halogen, or a projectile heavier than He, is driven in and most of the energy is potential, since it may then rebound. If a bond has changed, an atom other than H is over 2 Å from its place, or the slab has gained or lost an atom, it's then relaxed with its back held, which is a sudden quench.", "surface": "The slab was cut from the bulk crystal, with 4 atomic layers. The lowest 2 are held at the bulk's places. The modified layer is the lowest of 7,235 structures that a search on learned potentials tried, of which r²SCAN+rVV10 in our DFT code relaxed and ranked the best. It needn't be the form that a plasma leaves. For this impact it was repeated sideways, to 2 times the area and thickened by 2.1 Å of its crystal. The cell is Ti₈₀Cl₁₂N₇₆, over 143 Å², and 11.0 Å thick. Here only 32 atoms count as its back, and the rest are free. Before the impact, as judged by distance, 12 of the cell's 12 Cl atoms are already bonded to the host.", "known_errors": "This is one trajectory, and no yield or mean. The first collision changes smoothly with the aim and the energy, but what leaves and what damage stays can change wholly with a shift of a few tenths of an Å, as a real surface's vibrations would bring. The surface is undamaged, where one under a plasma is soon disordered. The electrons stay in their ground state, so an ion's neutralisation energy and any heating of the electrons are left out. Along the part of its path that lies no more than 1 Å outside the slab, Lindhard and Scharff's formula puts the projectile's loss to them at 3.3 eV (13% of its energy), which is only a rough guide for so slow an atom. The usual cells' sizes and frictions were tested with the learned potential NEP89 and a ZBL repulsion, on 780 impacts of Ar at 25 to 75 eV on 13 surfaces, against cells of about 800 to 1,500 atoms, which for the amorphous ones were wider but no deeper. The projectile's fate was the same in 97%, and the energy that it kept differed by a mean 0.4% of the impact's. Where either cell lost an atom off its top, both lost as many in about 70%. The counts of broken bonds differed by 28% of their mean. This sort of impact hasn't been checked against measurements.", "depths": "Depths count down from the host's top, which is the highest atom of its own elements in the slab at rest, outside any loose molecule, and are negative above that. Bonds are judged by distance.", "first_atoms_near_the_line_of_flight_in_r²SCAN": [{"atom": "Cl", "depth_Å": -0.44, "off_the_line_by_Å": 1.6, "bonded_to": "2 Ti", "its_shortest_bond_Å": 2.37, "Bader_charge_e": -0.66}, {"atom": "N", "depth_Å": 2.17, "off_the_line_by_Å": 0.75, "bonded_to": "4 Ti", "its_shortest_bond_Å": 1.9, "Bader_charge_e": -1.53}, {"atom": "Ti", "depth_Å": 2.07, "off_the_line_by_Å": 1.56, "bonded_to": "2 Cl and 4 N", "its_shortest_bond_Å": 1.9, "Bader_charge_e": 1.78}, {"atom": "Ti", "depth_Å": 2.21, "off_the_line_by_Å": 1.54, "bonded_to": "1 Cl and 4 N", "its_shortest_bond_Å": 2.02, "Bader_charge_e": 1.74}], "outcome_in_r²SCAN": "The Ar is reflected, and keeps 3.26 eV (13.1% of its energy). Nothing else leaves within 531 fs. No bond is left broken or new.", "the_trajectory_in_r²SCAN": {"fs": 531, "steps": 215, "the_projectile's_greatest_depth_Å": 1.89, "its_closest_approaches_Å": {"Cl": 2.01, "N": 1.99, "Ti": 1.84}, "what_came_clear": [{"what": "Ar", "through": "the top", "clear_after_fs": 343, "kinetic_energy_far_away_eV": 3.26, "degrees_from_the_normal": 38, "turned_by_degrees": 142, "cost_of_the_rest_of_its_way_when_taken_out_eV": 0.02}], "greatest_kinetic_energy_of_one_of_the_slab's_atoms_eV": {"Ti": {"in_the_trajectory": 2.74, "from_a_head-on_collision_of_two_free_atoms": 24.8}, "N": {"in_the_trajectory": 1.43, "from_a_head-on_collision_of_two_free_atoms": 19.22}, "Cl": {"in_the_trajectory": 3.79, "from_a_head-on_collision_of_two_free_atoms": 24.91}}, "where_the_energy_is_at_the_end_eV": {"the_motion_of_all_that_left": 3.26, "the_motion_of_all_that_stayed": 3.44, "potential_energy": 4.86, "taken_up_by_friction": 13.37, "lost_by_the_total's_error": 0.06}, "some_steps": {"columns": ["fs", "the projectile's depth, Å", "its kinetic energy, eV", "its nearest atom, Å", "the slab's kinetic energy, eV", "the potential energy, eV"], "rows": [[1.2, -3.74, 25.01, "Cl 3.67", 0.0, -0.02], [7.1, -3.1, 24.92, "Cl 3.10", 0.0, 0.06], [13.0, -2.45, 24.33, "Cl 2.57", 0.01, 0.66], [19.0, -1.81, 22.04, "Cl 2.16", 0.19, 2.76], [25.2, -1.2, 18.9, "Cl 2.01", 1.45, 4.65], [31.9, -0.6, 18.36, "Cl 2.25", 3.46, 3.15], [38.8, -0.02, 17.61, "N 2.33", 3.73, 3.63], [45.8, 0.52, 13.25, "N 2.02", 3.67, 8.06], [53.7, 0.97, 6.69, "Ti 1.84", 5.82, 12.49], [85.0, 1.67, 2.75, "Cl 2.19", 8.14, 13.82], [202.8, 0.28, 2.92, "Ti 2.50", 6.87, 10.25], [270.0, -1.7, 3.24, "Cl 3.12", 6.39, 8.23], [337.3, -3.81, 3.28, "Cl 3.99", 5.92, 6.99], [379.4, null, null, null, 6.13, 5.73], [505.7, null, null, null, 4.09, 4.64]]}}, "the_hardest_collision": {"about": "The step with the greatest force on the projectile, before anything had left. Its potential energy counts from the slab at rest and the projectile far away, and is a single point in each method on r²SCAN's structures. ", "fs": 53.7, "depth_Å": 0.97, "nearest_atom": "Ti", "distance_Å": 1.84, "r²SCAN_force_eV_per_Å": 17.6, "the_projectile's_kinetic_energy_eV": 6.69, "potential_energy_eV": {"r²SCAN": 12.46, "r²SCAN+rVV10": 12.18, "PBEsol": 11.24, "RPBE": 13.21}, "the_methods'_spread": "1.97 eV, which is 8% of the impact's energy"}, "starting_structure": {"about": "36 atoms at and beneath the first contact, relaxed in r²SCAN. All places are in Cartesian Å, with x and y from the aim, and z from the host's top. The line of flight crosses x = y = 0 at z = 2.46.", "cell": [[8.449, 8.449, 0.0], [-8.449, 8.449, 0.0], [0.0, 0.0, 25.0]], "atoms": ["Cl 3.84 2.93 0.47", "Cl -4.61 2.93 0.47", "Cl 1.54 0.45 0.44", "Cl -0.81 2.73 0.38", "Cl 1.44 -3.33 0.39", "Cl 1.44 5.12 0.39", "Ti 1.53 2.78 0.00", "Cl -2.48 -1.80 -0.56", "Cl 4.11 0.57 -1.63", "Cl -4.34 0.57 -1.63", "N 1.59 2.72 -1.95", "Ti 1.44 0.61 -2.07", "Ti 3.79 2.98 -2.09", "Ti -0.63 2.72 -2.11", "N 3.71 -3.55 -2.11", "Ti 1.50 -3.58 -2.12", "Ti 1.50 4.87 -2.12", "N -0.45 0.60 -2.17", "N 1.56 -1.49 -2.16", "N -0.55 -3.59 -2.17", "N -0.55 4.86 -2.17", "N -2.65 2.95 -2.20", "Ti -0.46 -1.47 -2.21", "Ti 3.57 -1.65 -2.22", "Ti -4.88 -1.65 -2.22", "Ti -2.56 -3.55 -2.25", "Ti 1.59 2.71 -4.04", "N 1.60 0.64 -4.19", "Ti -0.60 0.63 -4.21", "Ti -2.65 2.69 -4.20", "N -0.53 2.74 -4.22", "N -0.53 -1.47 -4.23", "Ti 1.59 -1.44 -4.24", "Ti -0.53 -3.60 -4.27", "N -2.64 0.63 -4.33", "Ti -2.65 -1.42 -4.36"]}, "run_times": ["r²SCAN relaxation in VASP (168 atoms): 9,232 s on 32 vCPUs (Intel Xeon).", "single points of a free atom or molecule in VASP, in several spin states (r²SCAN) (1 atoms): 32 s on 16 vCPUs (AMD EPYC).", "a leg of a r²SCAN trajectory in VASP, 8 runs (169 atoms): 2,149 to 12,534 s each on 32 vCPUs (AMD EPYC, Intel Xeon).", "single points in VASP (r²SCAN, r²SCAN+rVV10, PBEsol, RPBE), 2 runs (168 to 169 atoms): 2,325 to 2,401 s each on 32 vCPUs (AMD EPYC, Intel Xeon).", "single points of a free atom or molecule in VASP, in several spin states (r²SCAN, r²SCAN+rVV10, PBEsol, RPBE) (1 atoms): 54 s on 16 vCPUs (AMD EPYC).", "r²SCAN relaxation in VASP, after an impact (168 atoms): 6,085 s on 32 vCPUs (AMD EPYC).", "r²SCAN single point in VASP, with Bader's charges by critic2 (168 atoms): 1,191 s on 32 vCPUs (AMD EPYC)."]}